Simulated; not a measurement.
{"material": "RuAl(110) on ZnO(10−10) (wurtzite structure)", "family": "metal films on ceramics with which they would react", "design": {"metal": "RuAl(110)", "substrate": "ZnO(10-10)"}, "interface": "RuAl(110) on ZnO(10−10) (wurtzite structure)", "metal_structure": "caesium chloride", "model": "A clean film on a clean face, at 0 K. It is strained to a common cell with at least six of its atoms to a layer, and never to a smaller one or a multiple of that, even where the two lattices match, so it usually meets the face at many different sites. The work of adhesion is the work to part them, or twice the metal's surface energy if that is less. The contact angle follows from it by the Young–Dupré equation.", "method": "r²SCAN+rVV10 with PAW at 450 eV, in the DFT code. The learned potential PET-MAD searched for the face's reconstruction and the film's placing, and DFT relaxed the lowest that it found, with the ceramic's lower half held and the film's outer layers rigid. There is no dipole correction. Each material's crystal and surface energy, and an insulator's band edges, were calculated once beforehand, and aren't among this design's timed runs.", "check_against_measurements": {"summary": "This method failed its check. On 45 pairs that would react, changes in the work of adhesion were 1.3 J/m² from those of liquid drops, mostly read at second hand, where 0.45 was allowed and predicting none gives 0.94. Under half of the large changes had the right sign. The drops' works were divided by 0.78, for temperature. A real drop lies on the products of its reaction, while this film lies on the unreacted crystal. The angle was not scored, and the height and any barrier are unchecked.", "properties": {}}, "warnings": ["A barrier below about 1 eV may be no barrier at all, since r²SCAN's Fermi level stops near its own conduction edge, which lies up to 0.8 eV below HSE06's.", "The film is perfectly ordered, and none of its elements is let gather at a face. Its contact angle is only formal."], "work_of_adhesion_J_per_m2": 1.9, "work_to_part_J_per_m2": 1.9, "work_to_part_before_sides_relax_J_per_m2": 2.89, "work_to_part_by_PET_MAD_J_per_m2": 1.59, "given_back_as_sides_relax_J_per_m2": {"film": 0.24, "ceramic": 0.76}, "contact_angle_degrees": 107, "metal_surface_energy_J_per_m2": 2.7, "ceramic_surface_energy_mean_of_both_faces_J_per_m2": 1.3, "first_layer_above_highest_ceramic_atom_angstrom": 1.93, "first_layer_to_nearest_ceramic_atom": {"Al–Zn": {"least_angstrom": 2.47, "mean_angstrom": 2.75, "film_atoms": 8, "film_atoms_near_the_least": 5, "near_means_within_angstrom": 0.35}, "Al–O": {"least_angstrom": 1.9, "mean_angstrom": 2.59, "film_atoms": 8, "film_atoms_near_the_least": 4, "near_means_within_angstrom": 0.35}, "Ru–Zn": {"least_angstrom": 2.48, "mean_angstrom": 2.68, "film_atoms": 8, "film_atoms_near_the_least": 6, "near_means_within_angstrom": 0.35}, "Ru–O": {"least_angstrom": 2.18, "mean_angstrom": 2.75, "film_atoms": 8, "film_atoms_near_the_least": 3, "near_means_within_angstrom": 0.35}}, "in_the_top_angstrom_of_a_cell_of_the_bare_face": "2 O and 2 Zn", "area_angstrom2": 100.5, "film_principal_strains": [0.0419, -0.0377], "angle_as_laid_between_film_shortest_in_plane_bond_and_face_shortest_repeat_degrees": 7.1, "k_mesh": [4, 2, 1], "electron_barrier_with_HSE06_edges_eV": 0.08, "ceramic_HSE06_gap_on_its_mesh_eV": 2.56, "barrier_range_over_the_middle_atoms_eV": 0.55, "barrier_definition": "The bulk's HSE06 conduction edge, lined up on the electrostatic potential at the slab's middle atoms, less the slab's r²SCAN+rVV10 Fermi level. The range is the span of those atoms' line-ups. That span is between single sites of a thin, relaxed slab, and isn't the mean's error. In 173 test designs the innermost atoms alone moved the mean by at most about 0.25 eV.", "bulk_HSE06_and_r2SCAN_edges_seconds_on_16_CPUs": 14, "crystals": ["RuAl is indexed in Pm-3m, with a = 2.977 Å, as DFT relaxed it. It started from the Crystallography Open Database's entry 1527371, which PET-MAD relaxed first."], "structure_relaxed_by_PET_MAD": {"cell_angstrom": [[3.225, 5.195, 0.0], [-12.901, 10.391, 0.0], [0.0, 0.0, 25.97]], "elements": ["Zn", "Zn", "Zn", "Zn", "Zn", "Zn", "O", "O", "O", "O", "O", "O", "Zn", "Zn", "Zn", "Zn", "Zn", "Zn", "O", "O", "O", "O", "O", "O", "Zn", "Zn", "Zn", "Zn", "Zn", "Zn", "O", "O", "O", "O", "O", "O", "Zn", "Zn", "Zn", "Zn", "Zn", "Zn", "O", "O", "O", "O", "O", "O", "Zn", "Zn", "Zn", "Zn", "Zn", "Zn", "O", "O", "O", "O", "O", "O", "Zn", "Zn", "Zn", "Zn", "Zn", "Zn", "O", "O", "O", "O", "O", "O", "Al", "Al", "Al", "Al", "Al", "Al", "Al", "Al", "Ru", "Ru", "Ru", "Ru", "Ru", "Ru", "Ru", "Ru", "Al", "Al", "Al", "Al", "Al", "Al", "Al", "Al", "Ru", "Ru", "Ru", "Ru", "Ru", "Ru", "Ru", "Ru", "Al", "Al", "Al", "Al", "Al", "Al", "Al", "Al", "Ru", "Ru", "Ru", "Ru", "Ru", "Ru", "Ru", "Ru", "Al", "Al", "Al", "Al", "Al", "Al", "Al", "Al", "Ru", "Ru", "Ru", "Ru", "Ru", "Ru", "Ru", "Ru"], "positions_angstrom": [[-6.453, 10.558, 5.77], [-3.228, 5.362, 5.77], [-6.453, 5.362, 5.77], [-0.003, 5.362, 5.77], [-9.678, 10.558, 5.77], [-0.003, 0.166, 5.77], [-6.45, 12.377, 5.5], [-3.225, 7.181, 5.5], [-6.45, 7.181, 5.5], [0.0, 7.181, 5.5], [-9.675, 12.377, 5.5], [0.0, 1.986, 5.5], [-8.062, 12.974, 6.318], [-4.837, 7.779, 6.318], [-8.062, 7.779, 6.318], [-1.612, 7.779, 6.318], [-11.287, 12.974, 6.318], [-1.612, 2.583, 6.318], [-11.291, 9.746, 6.381], [-4.84, 9.746, 6.381], [-8.066, 9.746, 6.381], [-4.84, 4.55, 6.381], [1.61, 4.55, 6.381], [-1.615, 4.55, 6.381], [-8.063, 10.393, 8.28], [-4.838, 5.197, 8.28], [-4.838, 10.393, 8.28], [-1.613, 5.197, 8.28], [-11.288, 10.393, 8.28], [1.612, 5.197, 8.28], [-8.063, 12.364, 8.28], [-4.838, 7.169, 8.28], [-8.063, 7.169, 8.28], [-1.613, 7.169, 8.28], [-11.288, 12.364, 8.28], [-1.613, 1.973, 8.28], [-9.677, 7.788, 9.149], [-3.22, 7.827, 9.165], [-6.457, 7.748, 9.201], [-3.224, 2.628, 9.127], [-9.679, 12.997, 9.166], [0.001, 2.584, 9.157], [-9.687, 9.76, 9.201], [-3.225, 9.806, 9.31], [-6.444, 9.735, 9.205], [-3.23, 4.605, 9.218], [-9.674, 14.981, 9.285], [0.012, 4.565, 9.196], [-6.545, 10.326, 11.072], [-3.156, 5.281, 11.051], [-3.206, 10.349, 11.24], [0.094, 5.239, 11.027], [-9.78, 10.329, 11.078], [-9.663, 15.569, 11.182], [-6.575, 12.293, 10.998], [-3.124, 7.263, 11.07], [-6.513, 7.12, 11.093], [0.117, 7.206, 10.978], [-9.783, 12.316, 11.021], [0.01, 1.968, 11.023], [-8.195, 12.733, 12.04], [-4.828, 7.721, 11.94], [-8.232, 7.654, 12.01], [-1.411, 7.667, 12.068], [1.542, 2.459, 12.117], [-1.551, 2.641, 12.02], [-11.295, 9.679, 12.203], [-4.978, 9.762, 12.214], [-8.164, 9.634, 11.905], [-4.68, 4.591, 12.208], [1.607, 4.684, 12.236], [-1.522, 4.661, 11.924], [-2.26, 7.584, 14.394], [-0.713, 10.14, 13.972], [-4.19, 12.195, 14.333], [-7.698, 14.297, 14.03], [-11.581, 15.976, 13.917], [-5.733, 9.649, 14.014], [-6.204, 16.766, 14.284], [-9.881, 18.679, 14.335], [-1.368, 5.295, 13.966], [0.401, 7.859, 14.227], [-3.221, 9.889, 14.126], [-6.837, 11.958, 14.138], [-10.356, 13.845, 14.199], [-1.606, 12.474, 14.38], [-5.067, 14.546, 14.022], [-8.903, 16.447, 14.125], [-0.433, 6.638, 16.279], [1.234, 9.266, 16.247], [-2.47, 11.162, 16.312], [-6.002, 13.187, 16.239], [-9.631, 15.139, 16.27], [-3.979, 8.654, 16.307], [-7.631, 10.59, 16.242], [-8.042, 17.717, 16.243], [0.185, 11.49, 16.294], [-1.374, 8.953, 16.265], [-5.053, 10.879, 16.258], [-8.616, 12.881, 16.266], [-12.276, 14.823, 16.231], [-3.396, 13.521, 16.27], [-7.009, 15.436, 16.242], [-10.691, 17.362, 16.27], [-2.199, 7.644, 18.365], [-0.587, 10.242, 18.365], [-4.215, 12.19, 18.365], [-7.843, 14.139, 18.365], [-11.472, 16.087, 18.365], [-5.828, 9.592, 18.365], [-6.231, 16.736, 18.365], [-9.859, 18.685, 18.365], [-1.191, 5.371, 18.365], [0.421, 7.969, 18.365], [-3.207, 9.917, 18.365], [-6.835, 11.866, 18.365], [-10.464, 13.814, 18.365], [-1.594, 12.515, 18.365], [-5.223, 14.463, 18.365], [-8.851, 16.412, 18.365], [-0.385, 6.67, 20.47], [1.228, 9.268, 20.47], [-2.401, 11.216, 20.47], [-6.029, 13.164, 20.47], [-9.657, 15.113, 20.47], [-4.013, 8.618, 20.47], [-7.642, 10.567, 20.47], [-8.045, 17.71, 20.47], [0.22, 11.541, 20.47], [-1.393, 8.943, 20.47], [-5.021, 10.891, 20.47], [-8.65, 12.84, 20.47], [-12.278, 14.788, 20.47], [-3.409, 13.489, 20.47], [-7.037, 15.437, 20.47], [-10.665, 17.386, 20.47]]}, "structure_relaxed_by_DFT": {"cell_angstrom": [[3.225, 5.195, 0.0], [-12.901, 10.391, 0.0], [0.0, 0.0, 25.97]], "elements": ["Zn", "Zn", "Zn", "Zn", "Zn", "Zn", "O", "O", "O", "O", "O", "O", "Zn", "Zn", "Zn", "Zn", "Zn", "Zn", "O", "O", "O", "O", "O", "O", "Zn", "Zn", "Zn", "Zn", "Zn", "Zn", "O", "O", "O", "O", "O", "O", "Zn", "Zn", "Zn", "Zn", "Zn", "Zn", "O", "O", "O", "O", "O", "O", "Zn", "Zn", "Zn", "Zn", "Zn", "Zn", "O", "O", "O", "O", "O", "O", "Zn", "Zn", "Zn", "Zn", "Zn", "Zn", "O", "O", "O", "O", "O", "O", "Al", "Al", "Al", "Al", "Al", "Al", "Al", "Al", "Ru", "Ru", "Ru", "Ru", "Ru", "Ru", "Ru", "Ru", "Al", "Al", "Al", "Al", "Al", "Al", "Al", "Al", "Ru", "Ru", "Ru", "Ru", "Ru", "Ru", "Ru", "Ru", "Al", "Al", "Al", "Al", "Al", "Al", "Al", "Al", "Ru", "Ru", "Ru", "Ru", "Ru", "Ru", "Ru", "Ru", "Al", "Al", "Al", "Al", "Al", "Al", "Al", "Al", "Ru", "Ru", "Ru", "Ru", "Ru", "Ru", "Ru", "Ru"], "positions_angstrom": [[-6.453, 10.558, 5.77], [-3.228, 5.362, 5.77], [-6.453, 5.362, 5.77], [-0.003, 5.362, 5.77], [-9.678, 10.558, 5.77], [-0.003, 0.166, 5.77], [-6.45, 12.377, 5.5], [-3.225, 7.181, 5.5], [-6.45, 7.181, 5.5], [0.0, 7.181, 5.5], [-9.675, 12.377, 5.5], [0.0, 1.986, 5.5], [-8.062, 12.974, 6.318], [-4.837, 7.779, 6.318], [-8.062, 7.779, 6.318], [-1.612, 7.779, 6.318], [-11.287, 12.974, 6.318], [-1.612, 2.583, 6.318], [-11.291, 9.746, 6.381], [-4.84, 9.746, 6.381], [-8.066, 9.746, 6.381], [-4.84, 4.55, 6.381], [1.61, 4.55, 6.381], [-1.615, 4.55, 6.381], [-8.063, 10.393, 8.28], [-4.838, 5.197, 8.28], [-4.838, 10.393, 8.28], [-1.613, 5.197, 8.28], [-11.288, 10.393, 8.28], [1.612, 5.197, 8.28], [-8.063, 12.364, 8.28], [-4.838, 7.169, 8.28], [-8.063, 7.169, 8.28], [-1.613, 7.169, 8.28], [-11.288, 12.364, 8.28], [-1.613, 1.973, 8.28], [-9.678, 7.781, 9.162], [-3.219, 7.814, 9.18], [-6.456, 7.751, 9.209], [-3.224, 2.628, 9.132], [-9.679, 12.983, 9.179], [0.002, 2.574, 9.172], [-9.689, 9.753, 9.177], [-3.223, 9.8, 9.289], [-6.444, 9.736, 9.188], [-3.232, 4.601, 9.205], [-9.675, 14.969, 9.259], [0.014, 4.553, 9.171], [-6.533, 10.326, 11.07], [-3.175, 5.258, 11.062], [-3.192, 10.361, 11.22], [0.108, 5.211, 11.013], [-9.784, 10.32, 11.06], [-9.666, 15.563, 11.153], [-6.6, 12.289, 10.987], [-3.129, 7.234, 11.058], [-6.504, 7.131, 11.077], [0.126, 7.17, 10.945], [-9.799, 12.303, 11.012], [0.013, 1.952, 11.014], [-8.218, 12.712, 12.061], [-4.815, 7.721, 11.962], [-8.245, 7.654, 11.986], [-1.394, 7.616, 12.062], [1.541, 2.412, 12.138], [-1.556, 2.629, 12.011], [-11.306, 9.7, 12.184], [-4.942, 9.783, 12.191], [-8.166, 9.627, 11.855], [-4.701, 4.531, 12.193], [1.638, 4.646, 12.208], [-1.517, 4.633, 11.874], [-2.243, 7.586, 14.386], [-0.71, 10.114, 13.935], [-4.201, 12.192, 14.323], [-7.638, 14.336, 13.972], [-11.64, 15.928, 13.848], [-5.719, 9.655, 13.974], [-6.232, 16.744, 14.276], [-9.851, 18.703, 14.32], [-1.372, 5.304, 13.95], [0.44, 7.843, 14.258], [-3.215, 9.889, 14.105], [-6.864, 11.964, 14.177], [-10.307, 13.848, 14.193], [-1.604, 12.465, 14.404], [-5.055, 14.544, 14.017], [-8.948, 16.433, 14.145], [-0.455, 6.637, 16.284], [1.256, 9.285, 16.244], [-2.488, 11.16, 16.318], [-5.986, 13.185, 16.242], [-9.632, 15.137, 16.279], [-3.96, 8.657, 16.308], [-7.641, 10.581, 16.243], [-8.044, 17.717, 16.245], [0.178, 11.493, 16.276], [-1.366, 8.971, 16.235], [-5.051, 10.861, 16.23], [-8.616, 12.885, 16.244], [-12.249, 14.831, 16.221], [-3.391, 13.521, 16.257], [-7.022, 15.43, 16.241], [-10.697, 17.359, 16.251], [-2.197, 7.646, 18.339], [-0.585, 10.244, 18.339], [-4.213, 12.192, 18.339], [-7.841, 14.14, 18.339], [-11.47, 16.089, 18.339], [-5.826, 9.594, 18.339], [-6.229, 16.738, 18.339], [-9.857, 18.686, 18.339], [-1.189, 5.373, 18.339], [0.423, 7.971, 18.339], [-3.205, 9.919, 18.339], [-6.834, 11.867, 18.339], [-10.462, 13.816, 18.339], [-1.593, 12.517, 18.339], [-5.221, 14.465, 18.339], [-8.849, 16.413, 18.339], [-0.383, 6.672, 20.444], [1.23, 9.27, 20.444], [-2.399, 11.218, 20.444], [-6.027, 13.166, 20.444], [-9.656, 15.114, 20.444], [-4.011, 8.62, 20.444], [-7.64, 10.568, 20.444], [-8.043, 17.712, 20.444], [0.222, 11.542, 20.444], [-1.391, 8.945, 20.444], [-5.019, 10.893, 20.444], [-8.648, 12.841, 20.444], [-12.276, 14.79, 20.444], [-3.407, 13.491, 20.444], [-7.035, 15.439, 20.444], [-10.663, 17.387, 20.444]]}, "notes_on_the_results": {"warnings": ["The ceramic's top, from which the height is taken, is at its highest O, and 0.25 Å above the bare face's. Of the atoms in its outer 1 Å, 4 of 12 O have risen by 0.23 to 0.25 Å, 6 of 12 Zn have risen by 0.30 to 0.48 Å, 1 of 12 O has sunk by 0.10 Å and 1 of 12 Zn has sunk by 0.13 Å. The rest have kept their heights within 0.1 Å.", "By PET-MAD's energies of known phases, these two would react, by 0.45 eV an atom. This is their contact before any new phase has grown."]}, "run_times": ["search of a film's placings with PET-MAD (136 atoms): 78 s on 16 vCPUs (AMD EPYC).", "r²SCAN+rVV10 relaxation of a slab, 5 runs (64 to 136 atoms): 73 to 588 s each on 16 vCPUs (Intel Xeon).", "r²SCAN+rVV10 levels of a slab (136 atoms): 105 s on 16 vCPUs (Intel Xeon)."]}